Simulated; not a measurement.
{"formula": "NaPb3", "space_group": "Pm-3m", "property": "Bader charges", "method": {"name": "r²SCAN, with Bader's analysis of the density", "program": "our DFT code", "known_error": "In our tests on over 100 crystals, our DFT code's and VASP's mean charges of an element differed by 0.01 e in the median, and by about 0.3 e at most, in perchlorates, where our DFT code's match a calculation with all the electrons."}, "notes": ["A Bader charge is not an oxidation state: in a salt it's usually smaller, and in an alloy it also counts how the atoms share the space.", "Our own script averages the atoms' charges, and gives any maximum of the density on a bond between two like atoms of a non-metal or metalloid to those atoms.", "Electrons between the atoms, as in an electride, count as an atom's unless the density has a maximum there.", "The values leave out spin–orbit coupling."], "structure": {"cell": {"a": 4.895}, "sites": [["Na", "1a", 0, 0, 0], ["Pb", "3c", 0, 0.5, 0.5]], "relaxed_in": "r²SCAN", "starting_structure": "a measured one from the Crystallography Open Database"}, "values": {"mean_charges_e": {"Na": 0.8, "Pb": -0.27}, "mean_basin_volumes_Å3": {"Na": 10.1, "Pb": 35.7}}, "ground_state": {"method": "r²SCAN", "program": "our DFT code", "energy_above_hull_meV_per_atom": 0, "magnetic_order": "none"}, "notes_on_the_results": {"notes": ["The remaining notes are on the crystal's structure and ground state.", "An estimate puts this formula's other structure higher. It rests on a stored DFT result in our DFT code's r²SCAN."]}, "run_times": {"this_property": ["Our DFT code, r²SCAN single point with Bader charges (4 atoms, 2,048 k-points): 8 s on 4 vCPUs (AMD EPYC)."]}}